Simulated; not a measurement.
{"formula": "KGdW2O8", "space_group": "C2/c", "property": "lattice thermal conductivity", "of": {"temperature_K": 300}, "method": {"name": "the phonons' Boltzmann equation with three-phonon, four-phonon and isotope scattering but none by spins, and wave-like tunnelling between branches, on forces from r²SCAN", "program": "The DFT code, phono3py 4.13 and FourPhonon 1.3, with our own scripts for the force constants", "known_error": "In our test of r²SCAN near 300 K on 7 crystals with such strongly damped phonons, it was typically a factor of 1.4 from the measured value, and mostly too low. None of those was a metal or a magnet, or held hydrogen."}, "notes": ["The crystal is taken as perfectly ordered, and any mixing of its elements on one kind of site, as in a solid solution, would usually lower the conductivity, and greatly if their masses differ widely.", "The conductivity is a mean over directions, for the perfect lattice as it is at 0 K, whether or not that survives to this temperature.", "The force constants were fitted to the forces in 70 randomly displaced supercells, with Born charges found by perturbation theory with PBEsol+U, on the crystal as relaxed in that, with a U of 6.2 eV on W.", "The forces are those of the ferromagnetic state that was calculated, at 0 K. Heat that the spins carry is left out, and so is their scattering of phonons. That scattering would lower the lattice's part, above all where the spins are disordered. In our test at 300 K, MnF₂, MnO and MnTe, and NiO and Fe₂O₃ with a U, came out at 0.7 to 1.4 times their measured conductivities, but Cr₂O₃ at 3.4 times.", "The strongest bonds set the cubic forces' share, which says little of a loosely held atom.", "The carriers' medians are weighted by the heat that each mode carries, and that of the free path needn't be the product of the other two. These medians follow whichever modes still carry the heat, so more scattering can raise them.", "The carriers' speed along a direction is only its part that way, and the figures that name no direction are of the mean.", "Branches are counted from the lowest at each wavevector.", "The phonons' mesh has 250 wavevectors, and a listed mode's share of the heat is that of all its equivalent wavevectors together. The modes nearest Γ also stand for the longer waves that the mesh misses, so their shares, and those of the lowest frequencies, depend on the mesh.", "Tunnelling between branches is in the conductivity, and is left out of the shares of the heat and of the medians.", "An element's sites are numbered in the order in which the structure lists them.", "The heat capacity and the diffusivity too are the vibrations' alone.", "Wavevectors q are in the reciprocal axes of the conventional cell. After ≡ comes the shortest equivalent one.", "The values leave out spin–orbit coupling.", "The remaining notes are on the crystal's structure and ground state.", "A real form can lie above another if it is made at high pressure or temperature. DFT can also misrank two forms, as r²SCAN puts rutile above anatase, and hcp Co above bcc.", "In a wide-gap oxide of Ti, V, Nb, Ta, Mo or W, the gap in r²SCAN is typically 0 to 15% below the measured edge of absorption, by our tests.", "r²SCAN can choose the wrong magnetic order, or give one to a crystal that really has none."], "caution": "Some of these results are doubtful; see the notes after them.", "values": {"conductivity_W_per_m_K": 1.8, "conductivity_by_axis_W_per_m_K": {"a": 2.2, "b": 1.1, "c": 2.2}, "isotopically_pure_conductivity_W_per_m_K": 1.8, "conductivity_in_100_nm_grains_W_per_m_K": 1.6, "conductivity_by_axis_within_one_100_nm_grain_W_per_m_K": {"a": 1.9, "b": 0.97, "c": 2.0}, "frequency_below_which_heat_is_carried_in_100_nm_grains_cm-1": {"50%": 62, "90%": 525}, "percent_of_heat_by_the_lowest_three_branches_in_100_nm_grains": 55, "lattice_thermal_diffusivity_mm2_per_s": 0.78, "isochoric_heat_capacity_MJ_per_m3_K": 2.35, "heat_carriers": {"median_free_path_nm": 7.3, "median_speed_km_per_s": 2.4, "median_lifetime_ps": 3.0, "percent_of_heat_capacity_that_carries_half_the_heat": 1.4}, "heat_carriers_along_the_best_direction": {"median_speed_km_per_s": 1.8, "median_lifetime_ps": 3.0, "percent_of_heat_capacity_that_carries_half_the_heat": 0.94}, "heat_carriers_along_the_worst_direction": {"median_speed_km_per_s": 1.6, "median_lifetime_ps": 4.3, "percent_of_heat_capacity_that_carries_half_the_heat": 0.42}, "frequency_below_which_heat_is_carried_cm-1": {"50%": 54, "90%": 385}, "percent_of_heat_by_frequency_cm-1": {"0 to 100": 69, "100 to 200": 11, "200 to 300": 5, "300 to 400": 5, "400 to 500": 1, "500 to 600": 1, "600 to 700": 4, "over 700": 4}, "percent_of_heat_by_branch": {"1": 23, "2": 27, "3": 11, "4": 3, "5": 2, "6": 1, "7 to 72": 33}, "modes_that_carry_the_most_heat": [{"branch": 3, "at": "q = (1/5, 0, 0)", "equivalent_wavevectors": 2, "frequency_cm-1": 42, "speed_km_per_s": 5.1, "lifetime_ps": 12, "percent_of_heat": 5.4}, {"branch": 1, "at": "q = (1/5, 0, 0)", "equivalent_wavevectors": 2, "frequency_cm-1": 19, "speed_km_per_s": 2.7, "lifetime_ps": 29, "percent_of_heat": 3.6}, {"branch": 2, "at": "q = (1/5, 1/5, 0)", "equivalent_wavevectors": 4, "frequency_cm-1": 27, "speed_km_per_s": 2.6, "lifetime_ps": 18, "percent_of_heat": 3.4}, {"branch": 1, "at": "q = (0, 1/5, 0)", "equivalent_wavevectors": 2, "frequency_cm-1": 16, "speed_km_per_s": 2.4, "lifetime_ps": 31, "percent_of_heat": 2.2}, {"branch": 2, "at": "q = (1/5, 1/5, 1/5)", "equivalent_wavevectors": 4, "frequency_cm-1": 41, "speed_km_per_s": 2.9, "lifetime_ps": 9.9, "percent_of_heat": 2.2}, {"branch": 2, "at": "q = (1/5, 0, 1/5)", "equivalent_wavevectors": 2, "frequency_cm-1": 36, "speed_km_per_s": 3.1, "lifetime_ps": 13, "percent_of_heat": 1.8}, {"branch": 2, "at": "q = (1/5, 1/5, −1/5)", "equivalent_wavevectors": 4, "frequency_cm-1": 40, "speed_km_per_s": 3.1, "lifetime_ps": 7.0, "percent_of_heat": 1.8}, {"branch": 1, "at": "q = (1/5, 1/5, 0)", "equivalent_wavevectors": 4, "frequency_cm-1": 25, "speed_km_per_s": 2.3, "lifetime_ps": 12, "percent_of_heat": 1.7}], "heat_capacity_weighted_anharmonic_linewidth_percent_of_frequency": 5.6, "cubic_forces_at_classical_thermal_displacements_percent_of_harmonic": 15, "four_phonon_percent_of_heat_carrying_phonons_scattering": 8, "tunnelling_percent_of_conductivity": 26}, "measured": ["Measured: thermal conductivity 3.3 W/(m K) (295 K).", "Measured: thermal conductivity 3.3 W/(m K) (298 K, undoped).", "Measured: thermal conductivity 3.8 W/(m K) (undoped)."], "structure": {"cell": {"a": 8.372, "b": 10.141, "c": 7.587, "beta": 90.9}, "sites": [["K", "4e", 0, 0.1828, 0.25], ["Gd", "4e", 0, 0.7528, 0.25], ["W", "8f", 0.1929, 0.5004, 0.4828], ["O", "8f", -0.0043, 0.3801, 0.0195], ["O", "8f", 0.1764, 0.1238, 0.9266], ["O", "8f", 0.1728, 0.1299, 0.5662], ["O", "8f", 0.1825, 0.4351, 0.7522]], "relaxed_in": "r²SCAN", "starting_structure": "a calculated one from the Materials Project"}, "ground_state": {"method": "r²SCAN", "program": "dft", "energy_above_hull_meV_per_atom": 6, "magnetic_order": "ferromagnetic", "kind_of_order_is_decided_in_this_method": false}, "notes_on_the_results": {"notes": ["The conductivity would be 12% higher without four-phonon scattering, and 11% lower in the relaxation-time approximation.", "Our own correction for the longest sound waves, which phono3py's mesh samples poorly, gives 9% of the conductivity.", "The grains' walls are taken to scatter every phonon. The conductivity in grains includes 0.48 W/(m K) of tunnelling, which was calculated again with the walls' scattering added to the modes' widths. The values by axis within one grain include tunnelling.", "Tunnelling isn't calculated again for the mean values without four-phonon scattering and with one isotope of each element, but is held at 0.48 W/(m K).", "By the fitted force constants, the lowest optical mode at Γ is 47 cm⁻¹, with 55% of its kinetic energy on W and 31% on Gd; and the lowest mode of the waves that double the cell, at the zone-boundary point q = (1, 0, 0) ≡ (0, 1, 0), is 2 cm⁻¹, with 82% of its kinetic energy on O (40% on O3 and 38% on O2) and 18% on W. Under 40 cm⁻¹ the fit can be off by tens of cm⁻¹, and can hide a weak instability. A mode can be low because its atoms are heavy, so these shares needn't show which atom is held most loosely. But a separate calculation by frozen waves gave 12i cm⁻¹ for the lowest mode of the waves that double the cell. So at least one of the two calculations is off there, and the conductivity may be too.", "At 300 K its phonons are strongly damped. Heat then also shifts their frequencies, which is left out, and can change the value by a third or more.", "The fitted force constants give no imaginary phonon.", "Its harmonic spectrum, by frozen waves, leaves it unsettled whether any mode is imaginary. The lowest came out at 12i cm⁻¹ at the zone-boundary point q = (1, 0, 0) ≡ (0, 1, 0).", "The remaining notes are on the crystal's structure and ground state.", "The crystal lies 6 meV per atom above another structure of this formula, one built by analogy with a form of KSmW₂O₈, in space group C2/m.", "The magnetic order is undecided, since the lowest states are too close to rank with confidence."]}, "run_times": {"this_property": ["Drawing of randomly displaced supercells: 2 s on 4 vCPUs (AMD EPYC).", "r²SCAN single point, 74 runs (spin-polarised): from 13 s (72 atoms, 4 k-points) to 89 s (120 atoms, 2×2×2 k-mesh) on 16 vCPUs (AMD EPYC), summing to 50 min.", "PBEsol+U single point (24 atoms, 32 k-points, spin-polarised): 28 s on 4 vCPUs (AMD EPYC).", "PBEsol+U relaxation, 2 runs (24 atoms, spin-polarised): 25 s (128 k-points, 2 steps) and 30 s (32 k-points, 13 steps) on 16 vCPUs (AMD EPYC).", "PBEsol+U single point with band energies, 3 runs (24 atoms, 128 k-points, spin-polarised): from 25 s (bands at 49 k-points) to 41 s (bands at 78 k-points) on 16 vCPUs (AMD EPYC), summing to 1.7 min.", "PBEsol+U DFPT permittivity and Born charges with their ground state (24 atoms, 32 k-points, further k-points of its own for the field's response, spin-polarised): 73 s on 16 vCPUs (AMD EPYC).", "phono3py and FourPhonon, phonon Boltzmann transport with three-phonon scattering and randomly sampled four-phonon processes, after a fit of force constants to given forces (24 atoms, 250 three-phonon q-points): 6.8 min on 16 vCPUs (AMD EPYC).", "Together these used 16 vCPU-hours."]}}